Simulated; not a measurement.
{"formula": "TlBi3F10", "space_group": "Fm-3m", "property": "lattice thermal conductivity", "of": {"temperature_K": 600}, "method": {"name": "the phonons' Boltzmann equation with three-phonon, four-phonon and isotope scattering, and wave-like tunnelling between branches, on forces from r²SCAN", "program": "The DFT code, phono3py 4.13 and FourPhonon 1.3, with our own scripts for the force constants", "known_error": "In our tests near 300 K, some in PBEsol, crystals that were too anharmonic for this method or had imaginary modes came out at 0.3 to 4 times the measured value."}, "notes": ["The crystal is taken as perfectly ordered, and any mixing of its elements on one kind of site, as in a solid solution, would usually lower the conductivity, and greatly if their masses differ widely.", "Wavevectors q are in the reciprocal axes of the conventional cell.", "The vibrations are calculated without spin–orbit coupling, which can shift them with such heavy atoms.", "The remaining notes are on the crystal's structure and ground state.", "Without spin–orbit coupling, the gap in r²SCAN of a compound of Pb, Bi or Po can be far wider than the real one, as it is in PbTe and Bi₂Te₃.", "With spin–orbit coupling a gap in r²SCAN is usually too narrow, so it needn't be nearer the real one than the gap without."], "caution": "Some of these results are doubtful; see the notes after them.", "structure": {"cell": {"a": 12.036}, "sites": [["Tl", "8c", 0.25, 0.25, 0.25], ["Bi", "24e", 0.2588, 0, 0], ["F", "32f", 0.3862, 0.3862, 0.3862], ["F", "48h", 0, 0.1639, 0.1639]], "relaxed_in": "r²SCAN", "starting_structure": "a calculated one from the Materials Project"}, "values": {"conductivity_W_per_m_K": null}, "ground_state": {"method": "r²SCAN", "program": "dft", "energy_above_hull_meV_per_atom": 0, "magnetic_order": "none"}, "notes_on_the_results": {"notes": ["The conductivity isn't settled, since at 600 K the calculated widths of its phonons are on average 23.3% of their frequencies, counting none as over 100%, and we trust this perturbation theory only up to 8%. The fitted force constants give no imaginary phonon.", "The solution itself came to 0.87 W/(m K), as a mean over directions. That and the figures below may be far off, and count as no values. In our tests, crystals that were too anharmonic mostly came out at 0.4 to 0.9 times their measured conductivities, but CuI at 4 times. The force constants were fitted to the forces in 28 randomly displaced supercells, with Born charges found by perturbation theory with r²SCAN.", "The heat capacity is 2.60 MJ/(m³ K). In displacements as large as classical thermal motion's, the cubic forces are 29% of the harmonic ones. The strongest bonds set that figure, which says little of a loosely held atom. Over all the modes, most of which carry little heat, the phonons' widths are on average 23.3% of their frequencies. Four-phonon collisions make 30% of the scattering of those that carry the heat.", "Half of the heat is carried by phonons below 50 cm⁻¹, and nine tenths below 195, in a spectrum that reaches 485 and whose widest gap runs from 353 to 430. Half is carried by free paths of over 0.84 nm, in modes that hold 2.3% of the heat capacity. Half is carried by phonons that are faster than 1.5 km/s, and half by those that live longer than 0.64 ps. These medians follow whichever modes still carry the heat, so more scattering can raise them.", "By frequency, in steps of 25 cm⁻¹ from zero, the shares of the heat are 30, 21, 15, 9, 6, 4, 3, 3 and 5%, with 4% above 225. By branch, counted from the lowest at each wavevector, the first 6 carry 18, 15, 0, 0, 4 and 1%, and the other 78 together 61%.", "These are the 8 modes with the largest shares of the heat on this mesh of 125 wavevectors, each with its number of equivalent wavevectors, its frequency, speed and lifetime, and their joint share: branch 2 at q = (1/5, 1/5, 1/5), ×8, 17 cm⁻¹, 1.6 km/s, 6.3 ps, 8.4%; branch 1 at q = (1/5, 1/5, 1/5), ×8, 17 cm⁻¹, 1.6 km/s, 6.3 ps, 8.4%; branch 1 at q = (2/5, 0, 0), ×6, 22 cm⁻¹, 1.6 km/s, 5.1 ps, 5.2%; branch 2 at q = (2/5, 0, 0), ×6, 22 cm⁻¹, 1.6 km/s, 5.1 ps, 5.2%; branch 5 at q = (1/5, 1/5, 1/5), ×8, 35 cm⁻¹, 2.2 km/s, 1.4 ps, 3.9%; branch 8 at q = (3/5, 3/5, 1/5), ×24, 50 cm⁻¹, 1.9 km/s, 0.82 ps, 3.0%; branch 8 at q = (4/5, 2/5, 0), ×24, 50 cm⁻¹, 1.6 km/s, 1.1 ps, 2.6%; branch 1 at q = (2/5, 2/5, 0), ×12, 25 cm⁻¹, 1.1 km/s, 3.3 ps, 2.5%. The modes nearest Γ also stand for the longer waves that the mesh misses, so their shares, and those of the lowest frequencies, depend on the mesh. The four-phonon rates are sampled at random, so the lifetime and share of a mode that is scattered mostly that way can be far off.", "It would be 12% higher without four-phonon scattering, the same with one isotope of each element, and the same by relaxation times, which treat every collision as resisting the flow. Tunnelling between modes gives 76% of it, or 0.66 W/(m K), which is left out of the shares of the heat above. Our own correction for the longest sound waves, which phono3py's mesh samples poorly, gives 3% of the conductivity. In grains of 100 nm, whose walls scatter every phonon, it is 0.86 W/(m K), or 99% as much. That includes 0.66 W/(m K) of tunnelling, which was calculated again with the walls' scattering added to the modes' widths. Of the heat in those grains, tunnelling aside, half is carried below 54 cm⁻¹ and nine tenths below 197, and the lowest three branches carry 31%. Tunnelling isn't calculated again for the mean values without four-phonon scattering and with one isotope of each element, but is held at 0.66 W/(m K).", "By the fitted force constants, the lowest optical mode at Γ is 33 cm⁻¹, with 96% of its kinetic energy on Tl; and the lowest mode of the waves that double the cell, at L, is 31 cm⁻¹, moving the atoms mostly across the wavevector, with 80% of its kinetic energy on Tl and 16% on Bi. Under 40 cm⁻¹ the fit can be off by tens of cm⁻¹, and can hide a weak instability. A mode can be low because its atoms are heavy, so these shares needn't show which atom is held most loosely.", "At 600 K its phonons are strongly damped. Heat then also shifts their frequencies, which is left out, and can change the value by a third or more.", "A separate calculation of its harmonic spectrum, by frozen waves, found no imaginary mode at its own wavevectors."]}, "run_times": {"this_property": ["Drawing of randomly displaced supercells: 2 s on 4 vCPUs (AMD EPYC).", "r²SCAN single point, 30 runs: from 12 s (112 atoms, 2 k-points) to 49 s (112 atoms, 2×2×2 k-mesh) on 16 vCPUs (Intel Xeon), summing to 12 min.", "r²SCAN single point, 2 runs (84 atoms, 2 k-points): 19 s each on 4 vCPUs (AMD EPYC).", "r²SCAN DFPT permittivity and Born charges with their ground state (28 atoms, 3×3×3 k-mesh, further k-points of its own for the field's response): 13 s on 16 vCPUs (Intel Xeon).", "phono3py and FourPhonon, phonon Boltzmann transport with three-phonon scattering and randomly sampled four-phonon processes, after a fit of force constants to given forces (28 atoms, 125 three-phonon q-points): 1.7 min on 16 vCPUs (Intel Xeon).", "Together these used 3.8 vCPU-hours."]}}